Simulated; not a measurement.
{"formula": "ZrPd6Ag", "space_group": "P4/mmm", "property": "relaxed structure and formation energy", "method": {"name": "r²SCAN", "program": "dft", "known_error": "On alloys and other crystals with few anions or none in our tests, it missed measured formation enthalpies by 0.05 eV per atom and volumes by 1.5% on average. Its competing phases and elements may have used any of our builds. Put on one zero, their energies agreed within 0.13 meV per atom in nine of ten, but about one magnetic run in fifty ended in another state."}, "notes": ["A learned potential took the relaxation's first steps, and DFT finished it. No distortion of lower symmetry was looked for, except any that an order of spins or orbitals brings, so the crystal may be unstable against one.", "The hull is built from a list of measured and predicted phases of these elements, in the same method. Most of those were relaxed by a learned potential and then loosely by DFT, which in a few left the potential's cell as it was.", "In our tests the cohesive energies of 22 transition metals missed by 0.4 eV per atom on average, and a compound carries its elements' errors in proportion.", "The states at the Fermi level are averaged over about 0.1 eV.", "A label such as Pd1 counts that element's sites, in the structure's order.", "The formation energy is relative to ω-Zr (lower in r²SCAN than its usual form), fcc Pd (ferromagnetic in r²SCAN, unlike the real metal; the moments lower that metal by about 10 meV per Pd atom) and fcc Ag."], "structure": {"cell": {"a": 3.977, "c": 7.98}, "sites": [["Zr", "1a", 0, 0, 0], ["Pd", "1c", 0.5, 0.5, 0], ["Pd", "1d", 0.5, 0.5, 0.5], ["Pd", "4i", 0, 0.5, 0.2466], ["Ag", "1b", 0, 0, 0.5]], "relaxed_in": "r²SCAN", "before_relaxation": {"source": "a calculated one from the Alexandria database", "space_group": "P4/mmm", "cell": {"a": 4.012, "c": 8.078}, "sites": [["Zr", "1a", 0, 0, 0], ["Pd", "1c", 0.5, 0.5, 0], ["Pd", "1d", 0.5, 0.5, 0.5], ["Pd", "4i", 0, 0.5, 0.2464], ["Ag", "1b", 0, 0, 0.5]]}}, "values": {"formation_energy_eV_per_atom": -0.465, "energy_above_hull_meV_per_atom": 17, "cohesive_energy_eV_per_atom": 4.61, "band_gap_eV": 0.0, "states_at_fermi_level_per_eV_per_atom": 0.77, "unenhanced_sommerfeld_coefficient_mJ_per_K2_per_mol_of_atoms": 1.83, "density_g_per_cm3": 11.02, "volume_Å3_per_atom": 15.78, "magnetic_order": "none", "dimensions_of_bonding": 3, "is_polar": false, "nearest_neighbours_Å": {"Pd–Pd": 2.8, "Zr–Pd": 2.8, "Pd–Ag": 2.81}, "neighbours": {"Zr": "12 Pd (8 at 2.80 and 4 at 2.81 Å) [cuboctahedron]", "Pd1": "8 Pd at 2.80 Å and 4 Zr at 2.81 Å [cuboctahedron]", "Pd2": "4 Ag at 2.81 Å and 8 Pd at 2.84 Å [cuboctahedron]", "Pd3": "2 Zr at 2.80 Å, 8 Pd (2 at 2.80, 4 at 2.81 and 2 at 2.84 Å) and 2 Ag at 2.84 Å [cuboctahedron]", "Ag": "12 Pd (4 at 2.81 and 8 at 2.84 Å) [cuboctahedron]"}, "shortest_distances_of_other_pairs_Å": {"Zr–Zr": 3.98, "Ag–Ag": 3.98, "Zr–Ag": 3.99}, "lowest_mixture_of_other_formulas": [{"formula": "ZrPd5", "space_group": "Cmmm", "share_of_atoms": 0.583, "formation_energy_eV_per_atom": -0.617, "structure_is_by_analogy": true}, {"formula": "ZrPd8", "space_group": "I4/mmm", "share_of_atoms": 0.25, "formation_energy_eV_per_atom": -0.439, "structure_is_by_analogy": true}, {"formula": "PdAg3", "space_group": "P4/mmm", "share_of_atoms": 0.167, "formation_energy_eV_per_atom": -0.075, "structure_is_by_analogy": true}], "energy_above_that_mixture_meV_per_atom": 17}, "notes_on_the_results": {"notes": ["Another structure of this formula, one built by analogy with a form of ZrPd₆Cu, in space group P4/mmm too but with its atoms arranged differently, lies 8 meV per atom below the crystal. That structure has a formation energy of −0.473 eV per atom and 15.8 Å³ per atom, and is listed with 8 atoms in its primitive cell. On its own mesh of k-points, that structure's gap is zero in r²SCAN.", "No lower state came from starting with parallel spins."]}, "run_times": {"relaxation_and_ground_state": ["The learned potential PET-MAD, first guess at the structure, which DFT may not use (8 atoms): 12 s on 4 vCPUs (Intel Xeon).", "r²SCAN single point, 5 runs (8 atoms): from 7 s (294 k-points, light settings) to 14 s (726 k-points) on 4 vCPUs (AMD EPYC), summing to 52 s.", "r²SCAN relaxation (8 atoms, 294 k-points, 6 steps): 14 s on 4 vCPUs (AMD EPYC).", "r²SCAN relaxation (8 atoms, 726 k-points, 6 steps): 9 s on 16 vCPUs (AMD EPYC).", "r²SCAN single point with band energies (8 atoms, 384 k-points, bands at 178 k-points): 21 s on 4 vCPUs (AMD EPYC).", "Together these used 9.0 vCPU-minutes."]}}